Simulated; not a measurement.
{"what": "The passage of one He atom from the gas through monolayer h-BN with a single B vacancy.", "series": ["Gases through monolayer h-BN with a single B vacancy (the gas changes)", "He through openings in monolayer h-BN (the opening changes)"], "method": "Plane-wave PAW DFT in VASP 6.6.1, with Gaussian smearing of 0.01 eV, and a correction of the energy for the cell's dipole. Structures, and every value that names no other method, are from r²SCAN+rVV10 on Γ alone, at its own lattice constant. Structures, paths and vibrations are on quicker settings (450 eV, coarser grids and softer datasets), and the values under energies are single points at 500 eV. At each minimum and top the next lower total moment was tried too. So was the next higher, if the free guest and the empty sheet have that much, if moments were opposed, or if the gap for turning a spin was under 1.2 eV. Where a low-lying state had two or more unpaired electrons on separate atoms, one start with those opposed was tried as well. The values of HSE06+D3(BJ), rev-vdW-DF2, RPBE+D3(0) are single points at those structures, from r²SCAN+rVV10's lowest spin state and any of another total within 0.4 eV, and not their own minima or saddles. HSE06's coarse exchange grid moves a helium atom's energy with its place, so each of its values counts from the lone atom at that same place. D3 is added by the library dftd3, with no three-body term. The periodic cell is neutral, with one guest, and the sheet free-standing, with no substrate or field. Spin is collinear, with no spin–orbit coupling. Energies are static, with no zero-point or thermal terms, except where they say so.", "search": "The learned potential PET-MAD-S 1.6 proposed the structures. It relaxed the gas from 36 random places and turns within the sheet, each at a fixed height and within 1.9 Å of the defect's middle, and from ten above it. From 3 of the lowest of those in which the gas and the sheet stayed whole, it pulled the gas out to both sides, which gave 3 whole ways through. r²SCAN+rVV10 followed the lowest from end to end, by our own optimiser: each image was relaxed across the path, with a spring to its proposed place, and the saddles of any highest humps were then converged with no spring. A saddle's order was tested only in the gas's own vibrations. Minima were relaxed in r²SCAN+rVV10 with every atom free and the cell fixed. No way was tried on which the gas comes out in pieces or changes atoms with the sheet, and reactions weren't searched for, so a lower route or minimum may exist.", "lab_check": "This kind missed four of its five marks against measurements, in r²SCAN+rVV10, one of them only for want of two rates. The barriers out of bilayer silica's cage for Ar, Kr and Xe are 1% under, 11% over and 22% over those that we infer from release temperatures on Ru (Zhong et al., Adv. Funct. Mater. 29, 1806583), so their rise from Ar to Xe is 57% too steep. Ten wells on graphene are 19% deeper in all than values scaled from graphite's, and neon's twice as deep. Three wells' heights are within 4%. Of twelve measured limits on rates through perfect sheets, ten are met, and for two we have no rate. We found no measured barrier for a known vacancy, boundary or hole, so those are unchecked.", "known_errors": "The search can miss a lower path or minimum. Eight random cases were searched again, harder and from another seed: seven gave the same within 2 meV, and one a top 16% higher. In cells 1.8 times as large, three cases on graphene and h-BN had tops and wells within 7%. The other functionals are at the main one's lattice constant, so part of their spread is strain. In graphene and h-BN, RPBE gains about 0.8 eV for each Å by which the sheet's bonds lengthen in all, which can be most of a low barrier, and rev-vdW-DF2 a third of that. On the chalcogenides that turns the relaxations' noise into up to 0.01 eV, or all of helium's well. ", "definitions": "Energies count from the free, relaxed gas and the empty sheet, unless they say otherwise. The path runs from above the sheet to below it. A height is that of the gas's centre of mass over the sheet's middle plane, as that lies about the opening. A well is a minimum in which the gas is whole, and none of its atoms lies within 1.2 times their covalent radii's sum of one of the sheet's. A minimum that fails that test counts as bonded, but for a noble gas's. The energy that is simply called the well's is that of the lowest before the path's first hump, or where the faces are alike, of any deeper one after its last, whose mirror image would come first. One within the opening is any between the first and last humps, and can lie outside the sheet. The contacts are the shortest, and the tightest for the atoms' covalent radii, and needn't be whole shells. An element's widening is the mean move, away from the gas and within the sheet's plane, of its atom that is nearest to the gas and any up to 0.3 Å further.", "empty_sheet": {"cell": "N36B35", "lattice_constant_A": 2.498, "faces_are_alike": true, "widest_straight_channel_radius_to_the_nuclei_A": 1.55, "buckling_A": 0.58, "cell_moment_muB": {"r²SCAN+rVV10": 1.0, "HSE06+D3(BJ)": 1.0, "rev-vdW-DF2": 1.0, "RPBE+D3(0)": 1.0}, "largest_opposed_moments_in_the_atoms'_spheres_muB": {"r²SCAN+rVV10": [0.61, -0.55], "HSE06+D3(BJ)": [0.62, -0.57], "rev-vdW-DF2": [0.52, -0.38], "RPBE+D3(0)": [0.53, -0.42]}, "gap_between_the_cells_levels_at_Γ_eV": {"r²SCAN+rVV10": 1.27, "HSE06+D3(BJ)": 2.17}, "about": "It was relaxed from the lowest form that an earlier search, in our DFT code, had found from starts near the plain cut. One whose atoms have hopped to other sites could be lower.", "largest_move_as_the_opening_relaxed_A": 0.33}, "free_gas": {"moment_muB": 0}, "energies": {"top_over_the_free_gas_eV": {"r²SCAN+rVV10": 1.82, "HSE06+D3(BJ)": 1.78, "rev-vdW-DF2": 1.95, "RPBE+D3(0)": 1.87}, "well_over_the_free_gas_eV": {"r²SCAN+rVV10": -0.014, "HSE06+D3(BJ)": -0.019, "rev-vdW-DF2": -0.022, "RPBE+D3(0)": -0.029}, "top_over_the_well_eV": {"r²SCAN+rVV10": 1.83, "HSE06+D3(BJ)": 1.8, "rev-vdW-DF2": 1.98, "RPBE+D3(0)": 1.9}}, "agreement": {"top_over_the_free_gas": "The 4 functionals span 0.17 eV (9% of r²SCAN+rVV10's value), and agree on the sign.", "well_over_the_free_gas": "The 4 functionals span 0.015 eV (107% of r²SCAN+rVV10's value), and agree on the sign."}, "the_gas's_vibrations_per_cm": {"about": "Harmonic, with the sheet held still, and negative where imaginary. Those under about 100 are within the noise.", "at_the_top": [583, 696], "along_the_path": -298}, "what_zero_point_energy_would_add_to_the_top_eV": 0.079, "rates": {"about": "Passages a second through one opening, from the gas at 1 bar, by harmonic transition-state theory with no tunnelling: the prefactor times exp(−top/kT). The prefactor has the ideal gas's free energy, and its vibrations and zero-point energy, free and at the top, with the sheet held still and soft or imaginary modes taken as at least 50 cm⁻¹. It counts one saddle, however many alike there are, and assumes that the opening is empty, so it's rough, by a factor of ten or more. A method whose rate would exceed that at which the gas arrives at the channel is left out.", "at_25_C": {"the_gas's_entropy_J_per_mol_K": 126, "log10_of_arrivals_per_s": 8.8, "log10_of_the_prefactor_per_s": 6.0, "log10_of_the_rate_per_s": {"r²SCAN+rVV10": -24.8, "HSE06+D3(BJ)": -24.1, "rev-vdW-DF2": -27.0, "RPBE+D3(0)": -25.6}, "spread_in_decades": 2.9}, "at_400_C": {"the_gas's_entropy_J_per_mol_K": 143, "log10_of_arrivals_per_s": 8.6, "log10_of_the_prefactor_per_s": 6.4, "log10_of_the_rate_per_s": {"r²SCAN+rVV10": -7.2, "HSE06+D3(BJ)": -6.9, "rev-vdW-DF2": -8.2, "RPBE+D3(0)": -7.6}, "spread_in_decades": 1.3}}, "well_before_the_top": {"height_A": 2.9, "from_the_axis_A": 1.25, "closest_contacts_A": ["He to B 3.28", "He to N 3.32", "He to B 3.54", "He to N 3.45", "He to N 3.47"], "bader_charge_e": 0.0, "largest_move_of_a_sheet_atom_A": 0.01, "cell_moment_muB": {"r²SCAN+rVV10": 1.0, "HSE06+D3(BJ)": 1.0, "rev-vdW-DF2": 1.0, "RPBE+D3(0)": 1.0}, "largest_opposed_moments_in_the_atoms'_spheres_muB": {"r²SCAN+rVV10": [0.61, -0.55], "HSE06+D3(BJ)": [0.62, -0.57], "rev-vdW-DF2": [0.52, -0.38], "RPBE+D3(0)": [0.53, -0.42]}, "gap_between_the_cells_levels_at_Γ_eV": {"r²SCAN+rVV10": 1.27, "HSE06+D3(BJ)": 2.18}}, "top_of_the_path": {"height_A": 0.08, "from_the_axis_A": 0.13, "closest_contacts_A": ["He to N 1.86", "He to N 1.89", "He to N 1.92"], "bader_charge_e": -0.01, "widening_A": {"N": 0.15}, "largest_move_of_a_sheet_atom_A": 0.9, "cell_moment_muB": {"r²SCAN+rVV10": 1.0, "HSE06+D3(BJ)": 1.0, "rev-vdW-DF2": 1.0, "RPBE+D3(0)": 1.0}, "largest_opposed_moments_in_the_atoms'_spheres_muB": {"r²SCAN+rVV10": [0.66, -0.65], "HSE06+D3(BJ)": [0.66, -0.66], "rev-vdW-DF2": [0.62, -0.6], "RPBE+D3(0)": [0.62, -0.61]}, "gap_between_the_cells_levels_at_Γ_eV": {"r²SCAN+rVV10": 2.15, "HSE06+D3(BJ)": 3.09}, "energy_of_deforming_the_sheet_alone_eV": 0.65}, "path": {"about": "In r²SCAN+rVV10 on the quicker settings, with the smearing's entropy. Here energies count from the first image, in which the gas is already near the sheet, at about -0.01 eV from the free gas. The images include the saddles that were climbed. The others are only roughly relaxed, on springs, and can lie a few per cent over those. Of two humps that mirror each other only one was climbed.", "images_height_A": [3.28, 2.99, 2.69, 2.4, 2.14, 1.87, 1.6, 1.37, 1.18, 0.93, 0.67, 0.4, 0.08, -0.2, -0.54, -0.78, -0.72, -0.87, -1.12, -1.39, -1.5, -1.77, -2.05, -2.26, -2.52, -2.78, -3.04, -3.3], "images_eV": [0.0, 0.0, 0.01, 0.02, 0.05, 0.11, 0.26, 0.57, 0.92, 1.24, 1.52, 1.71, 1.8, 1.72, 1.48, 1.39, 1.56, 1.38, 0.98, 0.6, 0.33, 0.15, 0.07, 0.03, 0.01, 0.0, 0.0, 0.0], "images_cell_moment_muB": [1.0, 1.0, 1.0, 1.0, 1.0, 1.0, 1.0, 1.0, 1.0, 1.0, 1.0, 1.0, 1.0, 1.0, 1.0, 1.0, 1.0, 1.0, 1.0, 1.0, 1.0, 1.0, 1.0, 1.0, 1.0, 1.0, 1.0, 1.0], "saddles": [{"height_A": 0.08, "eV": 1.8}]}, "structures": {"about": "Cartesian positions in Å, from r²SCAN+rVV10, of the guest and then of 24 of the sheet's atoms about its way.", "cell": [[14.99, 0.0, 0.0], [-7.495, 12.982, 0.0], [0.0, 0.0, 14.0]], "empty": ["N 1.34 -0.77 -0.01", "B -1.26 2.15 0.11", "N 0.02 1.58 0.28", "N -1.25 3.61 0.11", "B 1.22 -2.18 0.00", "N 2.49 -2.88 0.02", "B 2.49 0.03 -0.01", "N 3.75 -0.72 -0.02", "B 1.28 2.18 0.11", "N 2.52 1.46 0.01", "B 0.00 4.33 0.10", "N 1.26 3.63 0.10", "B 3.74 -2.16 0.00", "B 3.76 2.18 -0.01", "N -3.75 -0.73 -0.11", "B -3.75 -2.17 -0.10", "N -2.51 -2.90 -0.10", "B -2.50 0.01 -0.12", "N -1.36 -0.81 -0.30", "B -3.75 2.16 0.00", "N -2.50 1.44 -0.01", "B 0.00 -4.34 0.01", "B -1.25 -2.20 -0.12", "N -0.01 -2.91 -0.02"], "well_before_the_top": ["He -0.53 -1.13 2.89", "N 1.34 -0.77 -0.01", "B -1.26 2.15 0.11", "N 0.02 1.58 0.29", "N -1.25 3.61 0.11", "B 1.22 -2.18 0.00", "N 2.49 -2.88 0.01", "B 2.49 0.03 0.00", "N 3.74 -0.72 -0.02", "B 1.28 2.18 0.12", "N 2.52 1.46 0.02", "B 0.00 4.33 0.10", "N 1.26 3.63 0.10", "B 3.74 -2.16 0.00", "B 3.76 2.18 0.00", "N -3.75 -0.73 -0.12", "B -3.75 -2.17 -0.10", "N -2.51 -2.90 -0.10", "B -2.50 0.01 -0.12", "N -1.36 -0.81 -0.31", "B -3.74 2.16 0.00", "N -2.50 1.44 -0.01", "B 0.00 -4.34 0.01", "B -1.25 -2.20 -0.12", "N -0.01 -2.91 -0.01"], "top_of_the_path": ["He -0.07 -0.11 0.24", "N 1.50 -0.92 0.86", "B -1.28 2.19 0.22", "N -0.05 1.73 0.77", "N -1.26 3.63 0.07", "B 1.27 -2.20 0.28", "N 2.52 -2.91 0.12", "B 2.54 -0.02 0.52", "N 3.78 -0.73 0.27", "B 1.26 2.20 0.48", "N 2.49 1.43 0.44", "B 0.00 4.34 0.11", "N 1.26 3.63 0.23", "B 3.76 -2.17 0.15", "B 3.74 2.16 0.24", "N -3.78 -0.72 -0.28", "B -3.76 -2.17 -0.27", "N -2.51 -2.90 -0.27", "B -2.52 0.00 -0.36", "N -1.46 -0.84 -0.80", "B -3.73 2.15 -0.10", "N -2.47 1.42 -0.08", "B 0.00 -4.30 -0.06", "B -1.26 -2.18 -0.33", "N 0.00 -2.84 -0.03"]}, "run_times": ["r²SCAN+rVV10 relaxations of the perfect sheet's unit in VASP, at eight lattice constants (2 atoms): 412 s on 8 vCPUs (AMD EPYC).", "r²SCAN+rVV10 relaxation in VASP, with any trials of other spin states, 5 runs (71 to 72 atoms): 2,662 to 6,895 s each on 16 vCPUs (AMD EPYC, Intel Xeon).", "a search for resting places and paths, by the learned potential PET-MAD-S 1.6 (72 atoms): 428 s on 8 vCPUs (Intel Xeon).", "r²SCAN+rVV10 relaxation of one image across its path, in VASP, 65 runs (72 atoms): 671 to 3,698 s each on 16 vCPUs (AMD EPYC, Intel Xeon).", "r²SCAN+rVV10 search for a saddle in VASP, with the guest's vibrations and any trials of other spin states there, 4 runs (72 atoms): 2,685 to 11,860 s each on 16 vCPUs (AMD EPYC).", "single points in VASP, with any trials of other spin states, by r²SCAN+rVV10, rev-vdW-DF2, RPBE+D3(0), 3 runs (71 to 72 atoms): 1,576 to 2,140 s each on 16 vCPUs (AMD EPYC, Intel Xeon).", "single points in VASP, with any trials of other spin states, by r²SCAN+rVV10, HSE06+D3(BJ), 3 runs (71 to 72 atoms): 922 to 1,169 s each on 32 vCPUs (AMD EPYC).", "single points in VASP, with any trials of other spin states, by r²SCAN+rVV10, HSE06+D3(BJ), 3 runs (1 atoms): 71 to 115 s each on 8 vCPUs (AMD EPYC).", "single points in VASP, with any trials of other spin states, by r²SCAN+rVV10 (71 atoms): 860 s on 16 vCPUs (Intel Xeon).", "single points in VASP, with any trials of other spin states, by r²SCAN+rVV10, rev-vdW-DF2, RPBE+D3(0) (1 atoms): 150 s on 8 vCPUs (AMD EPYC).", "single points in VASP, with any trials of other spin states, by r²SCAN+rVV10 (1 atoms): 49 s on 8 vCPUs (AMD EPYC)."]}